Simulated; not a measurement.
{"film": "amorphous InGaZnO₄ of low density (5.24 g/cm³)", "defect": "one added H", "series": "Added H atoms in amorphous InGaZnO₄ of low density (5.24 g/cm³), from site to site", "method": "Plane-wave PAW DFT in our DFT code, at the one k-point (¼, ¼, ¼) and at the film's own fixed lattice. r²SCAN found the structures, with the middle of a smooth cutoff at 330 eV in the searches and then at 540 eV. HSE06, DD-PBE0 and HISS are single points at those structures, at 510 eV. DD-PBE0 has 1/ε∞ = 0.307 of exact exchange, by the film's calculated ε∞, and HISS is a double range-separated hybrid. An even number of electrons was relaxed without spin, and then tested for a lower magnetic state in r²SCAN, but in the hybrids only at saddles with a narrow gap. \"HSE06, relaxed\" is no single point, but has each structure converged again in HSE06. At each charge DFT relaxed starting structures about the site, and for a full shell that stayed there a learned potential proposed more. The lowest form at the site was taken, which needn't be the lowest in the cell. Where hops were searched, it then settled, step by step, into any lower minimum that it reaches with its electrons kept, either over less than 0.2 eV or, if that minimum is no hop away, by a way no higher than its lowest hop. Values are for the settled form unless they say otherwise. H was searched throughout one sphere, of radius 3.5 Å about an O, so its forms lie at different places. At +1 it's a hydroxyl. At −1 it was searched as H⁻ on metal, and separately as a hydroxyl beside two electrons that metals trap within 4.2 Å of the H, and a level takes the lower of those in each method unless it says otherwise. That second search mostly began by drawing two metals together as the O between them made way. It had no learned potential, hops or settling, so how fast its form arises is unknown, and charge 0 wasn't started from it. A hop moves an O or H by over 1.5 Å to another site, or changes what an H is bonded to. It keeps any trapped electrons at every minimum and saddle on its way, and in r²SCAN has a barrier back of at least 0.15 eV. Its barrier is r²SCAN's highest saddle over the start, with no zero-point energy or correction for images. Where it has several, those within 0.1 eV of that one were tested too, and some lower ones, as where its prefactor is large. Its rate adds the waiting time over any of them that lengthens the wait by a quarter or more in some method. An untested one may still be the slowest. A rate is along that one way, and counts no time in any minimum but the start. A hop's end may fall further. A single hop may be undone, so these aren't the activation energies of diffusion. Climbing-image nudged elastic bands (NEBs) ran towards the likeliest neighbouring minima. A saddle was sought at each hump, and any that converged was relaxed down both sides, until saddles, or NEBs with no hump, joined the two ends, or a few rounds had run. The lowest hops found are given, with each sort of end in turn. Rates are from harmonic transition-state theory with quantum modes and no thermal expansion, times Skodje and Truhlar's tunnelling factor for a parabolic barrier. A prefactor is one saddle's rate divided by exp(−barrier/kT), so it includes the zero-point energy, which the barrier leaves out. Every method's rate has r²SCAN's prefactor, in which any other mode within 15 cm⁻¹ of zero counts as 15. The modes are the whole cell's, at the lower cutoff. Structures and charges are r²SCAN's. In, Ga and Zn count as bonded to O within 2.65, 2.35 and 2.5 Å, and to H within 2.45, 2.2 and 2.25. A bond to O is broken or made if it passes that by 0.15 Å on both sides. Coordinates are in Å from the O, the vacant site, the H or the middle of two H.", "film's_making": "The film is modelled by 8 cubic, periodic and stoichiometric cells of 168 atoms, with no surface and no hydrogen of their own. A learned potential cooled each from a melt, at 10 K/ps from 1,900 to 700 K, in a swollen box that it then released, which left it less dense, with wider voids. r²SCAN relaxed the cells to zero pressure, though a cube keeps a shear stress of about 1 GPa, and aged them: it put a vacancy (neutral, and +2) or a proton at each O, or a hydride beside each metal atom, relaxed, undid that and relaxed again, and kept any form that was over 0.04 eV lower with no O–O or metal–metal bond. A wider search can still find lower ones. A sputtered or ALD film isn't made so, and its structure may differ.", "known_errors": "At 34 sites r²SCAN's search was repeated with twice the effort and another seed. Of their 50 lowest barriers, 37 stayed within 0.05 eV. The rest moved by a median of 24%, and three several-fold, mostly as the defect began in another form. At the full cutoff and with opposite finite differences, 12 hops' r²SCAN prefactors moved by 0.08 of a decade (root mean square; 20%), but the harmonic approximation itself wasn't tested. Converged again in cells eight times as large, in r²SCAN at the lower cutoff, 61 barriers moved by 0.10 eV (root mean square; 12% of their mean), and most where the defect rearranges the film widely. Nine more had saddles whose filled level lay over r²SCAN's conduction edge or within 0.3 eV of it, and at least four of those ionised. Even with their electrons kept at the defect, the nine fell by 25% on average (17% in HSE06 at those structures), and two by over 75%. At the same structures, 31 r²SCAN barriers differed in VASP by 0.05 eV (root mean square; 6%). Against the RPA at the same structures, 36 barriers of defects with H were on average 12% lower in r²SCAN, and 7 to 8% in HSE06 and DD-PBE0, while HISS's scattered by 12%. For 24 of bare vacancies, the root mean square difference was 5% in HSE06 and DD-PBE0, 10% in r²SCAN and 14% in HISS. ", "lab_check": "We found no measurement of single hops in a film, or of H⁻'s, so only H⁺'s long-range diffusion was tested. For H⁺ in crystalline In₂O₃, HSE06's diffusivity at 450 °C was 6 times the measured one, within our bar of 30 times, but its activation energy was 44% (0.21 eV) too high, which misses our bar of 25%. In amorphous InGaZnO₄, HSE06's diffusivity (a geometric mean of eight cells) was off from four measured ones by a factor of 12 (from the logarithms' root mean square), within the bar of 30, being about 12 times too low at 100 °C and 19 times too high at 400. Its activation energy was 54% (0.44 eV) over the slope through those four, which misses the bar of 25%, and the other methods' were 46 to 68% over. The search was widened after the first comparison, in which HSE06 had a factor of 14 and 61%. The four are from one study, by way of a later paper's figure, of films rich in H whose ratio we took to be 1:1:1, and don't lie on one line: deuterium's slope up to 200 °C is 0.89 eV, and H's from 300 °C is 1.29. In crystalline ZnO, where we set no bar as measured slopes disagree, HSE06's diffusivity at 300 °C was about 85 times two measured ones, which traps may lower. Models of films' anneals and transistors' drift that were built on like calculations have missed their tests against measurements.", "cell": {"atoms": "In24 Ga24 Zn24 O96", "side_Å": 13.19, "film's_density_g/cm³": 5.24}, "site": "cell 5, site 92, an O that was chosen at random, apart from its cell's others", "charges": [{"charge": "+1", "start": {"hydrogen_is": "a hydroxyl", "hydrogen": [{"nearest_O_Å": 0.984, "next_O_Å": 2.06, "between_those_O_Å": 3.04, "nearest_O's_metals": "Ga at 1.96 Å (4 O), Zn at 2.04 Å (5 O), In at 2.52 Å (6 O)", "Bader_charge_e": 0.62}]}, "search": "17 relaxations at neighbouring places, 19 NEBs and 20 saddles", "hops": [{"hop": "the proton moves to another O", "saddles_on_the_way": 1, "H_moves_Å": [0.99], "film's_change": {"furthest_move": "O by 0.35 Å"}, "saddle": {"its_unstable_mode_moves_most": "H", "hydrogen": [{"nearest_O_Å": 1.238, "next_O_Å": 1.28, "between_those_O_Å": 2.51, "nearest_O's_metals": "Ga at 1.93 Å (4 O), Zn at 2.06 Å (5 O), In at 2.26 Å (5 O)", "Bader_charge_e": 0.63}], "atoms_within_3.5_Å_of_the_moving_H_xyz": "H 0.00 0.00 0.00; O -0.16 -0.88 0.86; O 0.13 0.83 -0.96; O 0.47 1.94 1.58; Ga -1.31 0.58 -2.14; O 2.51 -0.63 -0.25; Zn 1.26 -2.30 0.41; Ga -0.21 -0.25 2.68; O -1.94 -1.05 -1.62; Zn 1.89 0.62 -1.91; In -1.85 -2.16 0.10; O -2.75 0.80 0.70; Zn -1.48 2.07 1.56; In 1.00 2.94 -0.16", "imaginary_wavenumber_cm⁻¹": 1113}, "end": {"hydrogen_is": "a hydroxyl", "hydrogen": [{"nearest_O_Å": 0.991, "next_O_Å": 1.98, "between_those_O_Å": 2.96, "nearest_O's_metals": "Ga at 1.96 Å (4 O), Zn at 2.12 Å (5 O), In at 2.31 Å (5 O)", "Bader_charge_e": 0.63}]}, "end_over_the_start_eV": {"r²SCAN": 0.1, "HSE06": 0.13, "DD-PBE0": 0.14, "HISS": 0.14, "HSE06, relaxed": 0.13}, "barrier_eV": {"r²SCAN": 0.36, "HSE06": 0.42, "DD-PBE0": 0.47, "HISS": 0.53, "HSE06, relaxed": 0.42}, "barrier's_range_across_methods": {"eV": 0.17, "percent_of_their_mean": 39}, "zero-point_change_eV": -0.14, "rates": {"100 °C": {"prefactor_THz": 440.0, "log10_of_the_rate_per_second": {"r²SCAN": 9.8, "HSE06": 8.9, "DD-PBE0": 8.3, "HISS": 7.5, "HSE06, relaxed": 9.0}, "range_in_decades": 2.3, "H's_rate_over_D's": 5.1}, "250 °C": {"prefactor_THz": 100.0, "log10_of_the_rate_per_second": {"r²SCAN": 10.6, "HSE06": 9.9, "DD-PBE0": 9.5, "HISS": 8.9, "HSE06, relaxed": 9.9}, "range_in_decades": 1.6, "H's_rate_over_D's": 3.2}, "400 °C": {"prefactor_THz": 48.0, "log10_of_the_rate_per_second": {"r²SCAN": 11.0, "HSE06": 10.5, "DD-PBE0": 10.2, "HISS": 9.7, "HSE06, relaxed": 10.5}, "range_in_decades": 1.3, "H's_rate_over_D's": 2.5}}}, {"hop": "the proton moves to another O", "saddles_on_the_way": 1, "H_moves_Å": [1.5], "film's_change": {"furthest_move": "Zn by 0.44 Å", "bonds_broken": "1 Zn–O"}, "saddle": {"its_unstable_mode_moves_most": "H", "hydrogen": [{"nearest_O_Å": 1.203, "next_O_Å": 1.29, "between_those_O_Å": 2.46, "nearest_O's_metals": "Ga at 1.91 Å (4 O), In at 2.12 Å (5 O), Zn at 2.33 Å (5 O)", "Bader_charge_e": 0.63}], "atoms_within_3.5_Å_of_the_moving_H_xyz": "H 0.00 0.00 0.00; O 0.98 -0.58 0.39; O -0.77 0.80 -0.66; Zn 0.83 0.88 -1.82; O -1.47 -1.35 1.75; O 1.74 2.07 -0.43; Ga 1.96 -1.78 -0.73; Zn -0.08 -2.54 1.11; O -0.68 1.80 2.00; In 2.46 0.67 1.25; Ga -2.38 0.41 -1.56; In -0.15 2.86 0.31; O 1.36 -0.98 -2.39; O -3.03 -1.20 -1.01", "imaginary_wavenumber_cm⁻¹": 1039}, "end": {"hydrogen_is": "a hydroxyl", "hydrogen": [{"nearest_O_Å": 0.992, "next_O_Å": 1.93, "between_those_O_Å": 2.84, "nearest_O's_metals": "Ga at 1.93 Å (4 O), In at 2.13 Å (5 O), Zn at 2.44 Å (5 O)", "Bader_charge_e": 0.64}]}, "end_over_the_start_eV": {"r²SCAN": 0.72, "HSE06": 0.75, "DD-PBE0": 0.76, "HISS": 0.74, "HSE06, relaxed": 0.75}, "barrier_eV": {"r²SCAN": 0.89, "HSE06": 0.93, "DD-PBE0": 0.97, "HISS": 1.0, "HSE06, relaxed": 0.94}, "barrier's_range_across_methods": {"eV": 0.11, "percent_of_their_mean": 11}, "zero-point_change_eV": -0.14, "rates": {"100 °C": {"prefactor_THz": 290.0, "log10_of_the_rate_per_second": {"r²SCAN": 2.5, "HSE06": 1.9, "DD-PBE0": 1.4, "HISS": 1.0, "HSE06, relaxed": 1.8}, "range_in_decades": 1.4, "H's_rate_over_D's": 3.1}, "250 °C": {"prefactor_THz": 95.0, "log10_of_the_rate_per_second": {"r²SCAN": 5.4, "HSE06": 5.0, "DD-PBE0": 4.7, "HISS": 4.4, "HSE06, relaxed": 5.0}, "range_in_decades": 1.0, "H's_rate_over_D's": 2.4}, "400 °C": {"prefactor_THz": 53.0, "log10_of_the_rate_per_second": {"r²SCAN": 7.1, "HSE06": 6.7, "DD-PBE0": 6.5, "HISS": 6.3, "HSE06, relaxed": 6.7}, "range_in_decades": 0.8, "H's_rate_over_D's": 2.1}}}, {"hop": "the proton moves to another O", "saddles_on_the_way": 1, "H_moves_Å": [1.58], "film's_change": {"furthest_move": "O by 0.32 Å"}, "saddle": {"its_unstable_mode_moves_most": "H", "hydrogen": [{"nearest_O_Å": 1.159, "next_O_Å": 1.36, "between_those_O_Å": 2.39, "nearest_O's_metals": "Ga at 1.95 Å (4 O), Zn at 2.04 Å (4 O), In at 2.16 Å (6 O)", "Bader_charge_e": 0.63}], "atoms_within_3.5_Å_of_the_moving_H_xyz": "H 0.00 0.00 0.00; O 0.14 0.68 0.93; O -0.17 0.01 -1.35; In 0.71 2.03 -0.66; Zn -1.86 0.92 1.17; O -0.60 -2.30 0.85; O 2.07 -1.70 -0.57; Zn 1.53 -0.43 -2.26; Ga -1.64 -0.49 -2.39; Ga 1.18 0.81 2.58; Ga -0.68 -1.50 2.49; O 2.56 1.07 -1.20; O -3.13 -0.37 0.37; O -1.91 -0.18 2.77; O 0.97 -0.96 3.10; In 3.35 -0.39 0.38", "imaginary_wavenumber_cm⁻¹": 1047}, "end": {"hydrogen_is": "a hydroxyl", "hydrogen": [{"nearest_O_Å": 0.988, "next_O_Å": 2.13, "between_those_O_Å": 2.98, "nearest_O's_metals": "Ga at 1.96 Å (4 O), Zn at 2.09 Å (4 O), In at 2.20 Å (6 O)", "Bader_charge_e": 0.63}]}, "end_over_the_start_eV": {"r²SCAN": 0.73, "HSE06": 0.76, "DD-PBE0": 0.77, "HISS": 0.79, "HSE06, relaxed": 0.76}, "barrier_eV": {"r²SCAN": 1.05, "HSE06": 1.08, "DD-PBE0": 1.11, "HISS": 1.17, "HSE06, relaxed": 1.08}, "barrier's_range_across_methods": {"eV": 0.11, "percent_of_their_mean": 10}, "zero-point_change_eV": -0.13, "rates": {"100 °C": {"prefactor_THz": 310.0, "log10_of_the_rate_per_second": {"r²SCAN": 0.3, "HSE06": -0.1, "DD-PBE0": -0.5, "HISS": -1.3, "HSE06, relaxed": -0.2}, "range_in_decades": 1.6, "H's_rate_over_D's": 5.3}, "250 °C": {"prefactor_THz": 77.0, "log10_of_the_rate_per_second": {"r²SCAN": 3.7, "HSE06": 3.5, "DD-PBE0": 3.2, "HISS": 2.6, "HSE06, relaxed": 3.4}, "range_in_decades": 1.1, "H's_rate_over_D's": 3.1}, "400 °C": {"prefactor_THz": 39.0, "log10_of_the_rate_per_second": {"r²SCAN": 5.7, "HSE06": 5.5, "DD-PBE0": 5.2, "HISS": 4.8, "HSE06, relaxed": 5.5}, "range_in_decades": 0.9, "H's_rate_over_D's": 2.4}}}]}, {"charge": "−1", "start": {"hydrogen_is": "H on metal", "hydrogen": [{"nearest_O_Å": 2.608, "its_metals": "In at 1.80 Å (5 O)", "Bader_charge_e": -0.43}]}, "search": "22 relaxations at neighbouring places, 18 NEBs and 21 saddles", "ionising": "It can give electrons to the conduction band, as it becomes a hydroxyl. In r²SCAN the lowest such way found has its top 1.37 eV over the start. That is only an upper bound, and has no rate, since the band lies well over its true edge at this k-point.", "hops": [{"hop": "H moves among the metals", "saddles_on_the_way": 1, "H_moves_Å": [1.77], "film's_change": {"furthest_move": "In by 1.42 Å", "move_over_0.5_Å": "3 In and 2 O", "bonds_broken": "4 In–O and 1 Ga–O", "bonds_made": "2 In–O"}, "saddle": {"its_unstable_mode_moves_most": "H", "hydrogen": [{"nearest_O_Å": 2.457, "its_metals": "In at 1.95 Å (5 O), In at 2.32 Å (5 O)", "Bader_charge_e": -0.47}], "atoms_within_3.5_Å_of_the_moving_H_xyz": "H 0.00 0.00 0.00; In -0.55 -1.76 -0.63; In 0.94 1.00 -1.87; O -1.04 -0.34 -2.20; O 2.63 0.50 -0.78; O 1.41 -2.16 -1.11; O -1.55 2.50 -0.45; Zn -2.27 1.09 -1.62; O -0.35 -2.69 1.37; Ga 2.83 -1.28 -0.37; O 0.15 -0.38 3.17; Ga -1.76 2.37 1.35; O 2.73 -1.38 1.49; O -2.64 0.85 2.05", "imaginary_wavenumber_cm⁻¹": 143}, "end": {"hydrogen_is": "H on metal", "hydrogen": [{"nearest_O_Å": 2.693, "its_metals": "In at 1.78 Å (4 O)", "Bader_charge_e": -0.42}]}, "end_over_the_start_eV": {"r²SCAN": 0.42, "HSE06": 0.43, "DD-PBE0": 0.47, "HISS": 0.52, "HSE06, relaxed": 0.42}, "barrier_eV": {"r²SCAN": 0.58, "HSE06": 0.64, "DD-PBE0": 0.7, "HISS": 0.81, "HSE06, relaxed": 0.63}, "barrier's_range_across_methods": {"eV": 0.23, "percent_of_their_mean": 34}, "zero-point_change_eV": -0.06, "rates": {"100 °C": {"prefactor_THz": 68.0, "log10_of_the_rate_per_second": {"r²SCAN": 6.0, "HSE06": 5.2, "DD-PBE0": 4.4, "HISS": 2.9, "HSE06, relaxed": 5.4}, "range_in_decades": 3.1, "H's_rate_over_D's": 1.3}, "250 °C": {"prefactor_THz": 50.0, "log10_of_the_rate_per_second": {"r²SCAN": 8.1, "HSE06": 7.6, "DD-PBE0": 7.0, "HISS": 5.9, "HSE06, relaxed": 7.7}, "range_in_decades": 2.2, "H's_rate_over_D's": 1.2}, "400 °C": {"prefactor_THz": 44.0, "log10_of_the_rate_per_second": {"r²SCAN": 9.3, "HSE06": 8.9, "DD-PBE0": 8.4, "HISS": 7.6, "HSE06, relaxed": 9.0}, "range_in_decades": 1.7, "H's_rate_over_D's": 1.1}}}, {"hop": "from H on metal to a hydroxyl", "saddles_on_the_way": 1, "H_moves_Å": [4.13], "film's_change": {"furthest_move": "O by 1.03 Å", "move_over_0.5_Å": "2 O", "bonds_broken": "2 In–O and 1 Ga–O", "bonds_made": "1 In–O and 1 Zn–O"}, "saddle": {"its_unstable_mode_moves_most": "H", "hydrogen": [{"nearest_O_Å": 1.427, "next_O_Å": 2.82, "between_those_O_Å": 3.33, "nearest_O's_metals": "Ga at 1.87 Å (4 O), In at 2.11 Å (5 O), In at 2.42 Å (6 O)", "its_metals": "In at 1.83 Å (3 O)", "Bader_charge_e": 0.0}], "atoms_within_3.5_Å_of_the_moving_H_xyz": "H 0.00 0.00 0.00; O -0.05 -0.66 1.27; In -0.07 0.06 -1.83; Ga -1.71 -1.26 0.68; In 1.93 -0.22 1.86; O -2.62 -0.60 -0.85; O 0.89 1.64 2.23; O 1.98 -0.18 -2.20; In -1.11 1.10 2.55; O -2.68 -0.04 1.74; Zn -3.12 1.20 0.01; O 3.29 0.65 0.48; O -1.99 2.67 1.04", "imaginary_wavenumber_cm⁻¹": 812}, "end": {"hydrogen_is": "a hydroxyl", "hydrogen": [{"nearest_O_Å": 0.99, "next_O_Å": 1.84, "between_those_O_Å": 2.78, "nearest_O's_metals": "Ga at 1.94 Å (3 O), In at 2.10 Å (5 O)", "Bader_charge_e": 0.61}], "trapped_electrons": {"of_the_highest_filled_level": "In with 3 O has 18% (and gains 0.63 e), Ga with 3 O has 16% (and gains 0.51 e)", "closest_of_those_metals": "In–Ga at 2.59 Å, against 2.99 in the perfect film"}}, "end_over_the_start_eV": {"r²SCAN": -0.26, "HSE06": -0.39, "DD-PBE0": -0.39, "HISS": -0.37, "HSE06, relaxed": -0.4}, "barrier_eV": {"r²SCAN": 1.06, "HSE06": 1.03, "DD-PBE0": 1.06, "HISS": 1.1, "HSE06, relaxed": 1.04}, "barrier's_range_across_methods": {"eV": 0.07, "percent_of_their_mean": 7}, "zero-point_change_eV": -0.03, "rates": {"100 °C": {"prefactor_THz": 34.0, "log10_of_the_rate_per_second": {"r²SCAN": -0.8, "HSE06": -0.4, "DD-PBE0": -0.8, "HISS": -1.4, "HSE06, relaxed": -0.5}, "range_in_decades": 1.0, "H's_rate_over_D's": 2.0}, "250 °C": {"prefactor_THz": 23.0, "log10_of_the_rate_per_second": {"r²SCAN": 3.1, "HSE06": 3.4, "DD-PBE0": 3.1, "HISS": 2.7, "HSE06, relaxed": 3.4}, "range_in_decades": 0.7, "H's_rate_over_D's": 1.6}, "400 °C": {"prefactor_THz": 20.0, "log10_of_the_rate_per_second": {"r²SCAN": 5.3, "HSE06": 5.6, "DD-PBE0": 5.4, "HISS": 5.0, "HSE06, relaxed": 5.5}, "range_in_decades": 0.5, "H's_rate_over_D's": 1.5}}}]}], "note_on_the_runs": "A run of rough relaxations has up to four, with the time of all and the steps of the longest.", "run_times": ["rough r²SCAN relaxations of a search, in our DFT code, 11 runs (169 atoms): 55 to 535 s each on 8 vCPUs (AMD EPYC).", "rough r²SCAN bands, with their saddles and descents, in our DFT code, 37 runs (169 atoms): 171 to 2,253 s each on 8 vCPUs (AMD EPYC).", "r²SCAN saddle search and single point, in our DFT code, 6 runs (169 atoms): 283 to 443 s each on 8 vCPUs (AMD EPYC).", "single points in HSE06, DD-PBE0, HISS, with the search for lower states, in our DFT code, 10 runs (169 atoms): 39 to 56 s each on one H200.", "HSE06 saddle search and single point, in our DFT code, 5 runs (169 atoms): 29 to 38 s each on one H200.", "r²SCAN relaxation and single point, in our DFT code, 5 runs (169 atoms): 259 to 508 s each on 8 vCPUs (AMD EPYC).", "HSE06 relaxation and single point, in our DFT code, 5 runs (169 atoms): 22 to 33 s each on one H200.", "the whole cell's rough r²SCAN force constants, by finite differences, in our DFT code, 7 runs (169 atoms): 168 to 238 s each on one H200."]}